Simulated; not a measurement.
{"formula": "Ag4(SeO4)I2", "space_group": "Pna2_1", "property": "orbital make-up of the electronic states", "method": {"name": "r²SCAN, with Löwdin's projections of the states", "program": "our DFT code", "known_error": "In our tests on 61 crystals, our DFT code and VASP agreed within 0.05 eV on a centre and 1 point on a share nine times in ten, but another choice of orbitals often changes a share by 10 to 60% of itself, and typically moves a centre by 0.1 eV, or by 0.3 for an early metal's d and 0.7 for a metal's p."}, "notes": ["Our DFT code projects the states on free atoms' orbitals, made orthogonal by Löwdin's method, and our own script averages over energy, so counts and shares are approximate.", "A shell's centre is the mean energy of the middle 80% of its filled states, over all its element's atoms, and its marks are the means around their 10% and 90% points. Its count includes its share of the bonds, so a formally empty shell has one too.", "What a shell has below the lowest energy that is counted, as in the 2s bands of N, O and F, is left out, so its count can be short.", "Energies are from the valence-band top, and states are counted down to −12 eV. A shell may have gaps between its marks, so its centre is a mean and needn't be a level. Weight in a distant band can pull a mark far out, and the centre too.", "The shares of the highest filled and the lowest empty state are means over any states that are degenerate with them. Those within 0.3 eV can differ, since a flatter band nearby can outweigh that state.", "These states are calculated without spin–orbit coupling, which would split I 5p and Se 4p.", "The remaining notes are on the crystal's structure and ground state.", "r²SCAN puts Cu's and Ag's filled d levels too high, so such a compound's gap is typically 0.8 to 1.5 eV too narrow, and can close."], "caution": "Some of these results are doubtful; see the notes after them.", "values": {"filled_shells": {"Ag 4d": {"electrons_per_atom": 9.9, "centre_eV": -2.44, "lower_mark_eV": -3.9, "upper_mark_eV": -1.0}, "Se 4p": {"electrons_per_atom": 1.4, "centre_eV": -6.82, "lower_mark_eV": -7.2, "upper_mark_eV": -4.0}, "I 5p": {"electrons_per_atom": 5.4, "centre_eV": -2.43, "lower_mark_eV": -4.3, "upper_mark_eV": -0.4}, "O 2p": {"electrons_per_atom": 4.9, "centre_eV": -3.86, "lower_mark_eV": -7.3, "upper_mark_eV": -1.3}}, "shares_within_0.3_eV_of_the_valence_band_top_percent": {"Ag 4d": 43, "I 5p": 39, "O 2p": 14, "the rest": 3}, "shares_within_0.3_eV_of_the_conduction_band_bottom_percent": {"O 2p": 7, "I 5p": 6, "Ag 4d": 1, "the rest": 85}, "shares_of_the_highest_filled_state_percent": {"Ag 4d": 45, "I 5p": 32, "O 2p": 21, "the rest": 2}, "shares_of_the_lowest_empty_state_percent": {"O 2p": 6, "I 5p": 3, "Ag 4d": 1, "the rest": 90}}, "structure": {"cell": {"a": 9.398, "b": 13.025, "c": 7.193}, "sites": [["Ag", "4a", 0.0277, 0.0227, 0], ["Ag", "4a", 0.034, 0.7609, 0.1854], ["Ag", "4a", 0.1193, 0.4114, 0.2564], ["Ag", "4a", 0.231, 0.1938, 0.1043], ["Se", "4a", 0.1856, 0.4307, 0.7583], ["I", "4a", 0.0474, 0.8139, 0.7714], ["I", "4a", 0.2402, 0.111, 0.7348], ["O", "4a", 0.1254, 0.3663, 0.9396], ["O", "4a", 0.1268, 0.3697, 0.5716], ["O", "4a", 0.1362, 0.5518, 0.7598], ["O", "4a", 0.1351, 0.9268, 0.2553]], "relaxed_in": "r²SCAN", "starting_structure": "a measured one from the Crystallography Open Database"}, "ground_state": {"method": "r²SCAN", "program": "our DFT code", "energy_above_hull_meV_per_atom": 6, "magnetic_order": "none"}, "notes_on_the_results": {"notes": ["The rest of the states lies in shells that aren't named, such as most elements' outer s, or in no orbital, as between the atoms. At the conduction-band bottom it is so large that the named shells are a poor description. Most metals' empty p shells aren't projected on, so their neighbours' counts and shares take in part of that weight."]}, "run_times": {"this_property": ["Our DFT code, r²SCAN single point with density of states (44 atoms, 36 k-points, 240-point k-mesh for the density of states): 4.8 min on 16 vCPUs (AMD EPYC)."]}}